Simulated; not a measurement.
{"formula": "ScZrFeCu", "space_group": "F-43m", "property": "plasma frequency and Fermi velocity", "method": {"name": "r²SCAN", "program": "The DFT code and BoltzTraP2 26.3.1", "known_error": "In our tests on 28 metals, its plasma frequencies missed the measured ones by 13% in the median and were mostly too high, most of all in the magnets Fe and FeSn, at 1.7 and 2.6 times the measured."}, "notes": ["BoltzTraP2 interpolated the bands from 120 irreducible k-points. The sums over the Fermi surface are at 300 K, without spin–orbit coupling. The plasma frequency is Drude's, unscreened. All electrons are taken to have one mean free path λ, which isn't calculated. Correlations that make electrons heavier are left out.", "These are the figures of the magnetic order that is given, and can change much with that order.", "The remaining notes are on the crystal's structure and ground state.", "r²SCAN puts the magnetic metals Cr, Fe and Co too low in energy beside many of their compounds, so one that has been made can seem unstable, most of all where that element is among its competing phases.", "r²SCAN can give a metal moments that are too large, or that the real one lacks, and can choose the wrong order."], "values": {"plasma_frequency_eV": 4.83, "rms_fermi_velocity_1e5_m_per_s": 4.11, "resistivity_times_mean_free_path_1e-16_ohm_m2": 9.21, "spin_polarisation_of_current_percent": 26}, "structure": {"cell": {"a": 6.428}, "sites": [["Sc", "4a", 0, 0, 0], ["Zr", "4b", 0.5, 0.5, 0.5], ["Fe", "4c", 0.25, 0.25, 0.25], ["Cu", "4d", 0.75, 0.75, 0.75]], "relaxed_in": "r²SCAN", "starting_structure": "a calculated one from the Alexandria database"}, "ground_state": {"method": "r²SCAN", "program": "dft", "energy_above_hull_meV_per_atom": 143, "magnetic_order": "ferromagnetic"}, "notes_on_the_results": {"notes": ["The mean plasma frequency is 3.83 eV for the majority spin and 2.94 eV for the minority spin, which add in squares. In these sums the two spins have 0.29 and 0.59 states per eV and atom, with root-mean-square velocities of 5.66 and 3.06 × 10⁵ m/s. With one relaxation time, the current's spin polarisation is 26%, in favour of the majority spin."]}, "run_times": {"this_property": ["r²SCAN single point with band energies, 2 runs (4 atoms, 3,456 k-points, spin-polarised): 33 s (bands at 47 k-points) and 86 s (bands at 120 k-points) on 4 vCPUs (Intel Xeon).", "r²SCAN single point with band energies (4 atoms, 3,456 k-points, bands at 320 k-points, spin-polarised): 47 s on 16 vCPUs (Intel Xeon).", "BoltzTraP2, band interpolation and Boltzmann transport, 2 runs (4 atoms, 7 bands): 11 s (47 irreducible k-points) and 12 s (120 irreducible k-points) on 4 vCPUs (AMD EPYC).", "Together these used 22 vCPU-minutes."]}}